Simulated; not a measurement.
{"formula": "DyCo2Ge2", "space_group": "I4/mmm", "property": "phonon spectrum", "method": {"name": "harmonic phonons by finite displacements in r²SCAN", "program": "Our DFT code for the forces and phonopy 4.13 for the interpolation, with our own scripts for the force constants and sums", "known_error": "In our tests on crystals that r²SCAN makes magnetic metals, the highest optical frequency at Γ, without any longitudinal shift, was typically 4% from the measured one and at worst 19% (12 crystals), but it gave a stable ferromagnet (hcp Co) a large imaginary mode in two programs."}, "notes": ["The force constants are from frozen waves at 8 distinct wavevectors, on a superlattice that is at least 11 Å across.", "Its magnetic state has less symmetry than its space group, as has any distortion that comes with it, which can split modes, and where it makes two kinds of one named point, the softer is listed.", "The electrons are smeared by 0.15 eV, which weakens any anomaly that comes from the Fermi surface.", "The sums over the modes are given whether or not the crystal survives to each temperature, and leave out anharmonicity, thermal expansion, the electrons' part and the spins' part.", "The sums also lack the part of the 4f electrons that are held in the core.", "The k-points can move a metal's low modes far: in our tests a denser mesh raised one by half in one metal, and made a large imaginary one real in another.", "The spectrum is that of this magnetic state, and weak moments that the real metal lacks could hide an instability.", "An instability that the Fermi surface causes between the calculated wavevectors could be missed, as could a weak one to a uniform strain.", "The Debye temperature is that of a Debye spectrum with the same mean frequency, and can lie far from the usual one, which rests on the sound waves.", "The dispersion's lines are in the reciprocal axes of the conventional cell, and run from Γ up to the wave that doubles the primitive cell. A point with * is interpolated, which is least sure for the lowest branches, and can make a real mode imaginary. The moments make some equivalent directions unlike. Each line is only one of those, and its indices don't say which.", "Wavevectors q are in the reciprocal axes of the conventional cell.", "Our tests of these vibrations against measurement had no crystal with a partly filled 4f shell in the core.", "The remaining notes are on the crystal's structure and ground state.", "Dy is calculated as trivalent, with its 4f electrons held in the core, so their moment and levels are left out. Its PAW file is pslibrary's, regenerated with an added f projector that was set by agreement with VASP.", "r²SCAN can give a metal moments that are too large, or that the real one lacks, and can choose the wrong order."], "caution": "The crystal's structure or ground state is in some doubt; see the notes after the results.", "values": {"has_imaginary_modes": false, "highest_frequency_cm-1": 302, "optical_frequencies_at_gamma_cm-1": [108, 117, 129, 137, 142, 206, 247, 259, 281, 283, 297, 298], "frequencies_at_zone_boundary_cm-1": {"q = (1/2, 1/2, 0)": [76, 88, 103, 108, 119, 139, 175, 223, 228, 232, 233, 264, 269, 290, 300], "q = (1/2, 0, 1/2)": [77, 94, 100, 108, 112, 121, 152, 170, 193, 242, 242, 270, 279, 286, 287], "q = (0, 0, 1)": [84, 88, 89, 89, 96, 138, 141, 151, 194, 204, 270, 277, 279, 299, 300]}, "dispersion_cm-1": {"(ζ, 0, 0)": {"ζ = 0": [0, 0, 0, 108, 117, 129, 137, 142, 206, 247, 259, 281, 283, 297, 298], "ζ = 1/4*": [60, 60, 88, 99, 115, 130, 131, 160, 202, 239, 256, 281, 282, 284, 293], "ζ = 1/2*": [77, 100, 103, 105, 116, 123, 135, 179, 192, 239, 247, 268, 280, 285, 288], "ζ = 3/4*": [71, 91, 97, 100, 124, 129, 139, 166, 191, 205, 268, 276, 280, 287, 295], "ζ = 1": [84, 88, 89, 89, 96, 138, 141, 151, 194, 204, 270, 277, 279, 299, 300]}, "(ζ, ζ, 0)": {"ζ = 0": [0, 0, 0, 108, 117, 129, 137, 142, 206, 247, 259, 281, 283, 297, 298], "ζ = 1/8*": [42, 44, 73, 102, 121, 128, 139, 150, 203, 243, 258, 282, 284, 290, 297], "ζ = 1/4*": [72, 77, 94, 112, 126, 139, 142, 172, 203, 233, 258, 271, 283, 287, 296], "ζ = 3/8*": [79, 85, 104, 106, 123, 138, 170, 200, 218, 230, 248, 261, 277, 293, 296], "ζ = 1/2": [76, 88, 103, 108, 119, 139, 175, 223, 228, 232, 233, 264, 269, 290, 300]}, "(0, 0, ζ)": {"ζ = 0": [0, 0, 0, 108, 117, 129, 137, 142, 206, 247, 259, 281, 283, 297, 298], "ζ = 1/4*": [26, 26, 39, 110, 116, 126, 138, 142, 206, 239, 262, 281, 282, 297, 298], "ζ = 1/2*": [50, 51, 69, 110, 117, 118, 140, 140, 205, 224, 266, 279, 281, 298, 299], "ζ = 3/4*": [71, 73, 82, 101, 108, 137, 139, 141, 205, 206, 269, 277, 279, 299, 300], "ζ = 1": [84, 88, 89, 89, 96, 138, 141, 151, 194, 204, 270, 277, 279, 299, 300]}}, "density_of_states": {"bin_width_cm-1": 20, "percent_of_modes": [0, 0, 1, 7, 10, 11, 12, 5, 4, 5, 6, 5, 5, 13, 15, 1]}, "mean_frequency_cm-1": 183, "mean_frequency_by_element_cm-1": {"Dy": 96, "Co": 211, "Ge": 199}, "debye_temperature_of_the_mean_frequency_K": 351, "widest_gap_cm-1": 0, "zero_point_energy_meV_per_atom": 34.0, "vibrational_free_energy_meV_per_atom": {"50 K": 34, "100 K": 30, "200 K": 13, "298 K": -15, "600 K": -143, "1000 K": -372}, "vibrational_entropy_J_per_K_mol_atoms": {"50 K": 2.9, "100 K": 10.1, "200 K": 22.8, "298 K": 31.7, "600 K": 48.4, "1000 K": 61.0}, "isochoric_heat_capacity_J_per_K_mol_atoms": {"50 K": 6.4, "100 K": 14.7, "200 K": 21.3, "298 K": 23.2, "600 K": 24.5, "1000 K": 24.8}, "isochoric_specific_heat_at_298_K_J_per_g_K": 0.272, "mean_on_site_force_constant_N_per_m": {"Dy": 95, "Co": 171, "Ge": 192}, "rms_displacement_along_one_axis_at_298_K_Å": {"Dy": 0.078, "Co": 0.072, "Ge": 0.07}, "rms_displacement_along_one_axis_at_0_K_Å": {"Dy": 0.034, "Co": 0.04, "Ge": 0.038}, "rms_displacement_by_axis_at_298_K_Å": {"Dy": {"c": 0.089, "perpendicular to c": 0.071}, "Co": {"c": 0.076, "perpendicular to c": 0.07}, "Ge": {"c": 0.072, "perpendicular to c": 0.069}}}, "structure": {"cell": {"a": 3.996, "c": 9.828}, "sites": [["Dy", "2a", 0, 0, 0], ["Co", "4d", 0, 0.5, 0.25], ["Ge", "4e", 0, 0, 0.3698]], "relaxed_in": "r²SCAN", "starting_structure": "a calculated one from the Materials Project"}, "ground_state": {"method": "r²SCAN", "program": "our DFT code", "energy_above_hull_meV_per_atom": 0, "magnetic_order_without_4f_moments": "antiferromagnetic"}, "notes_on_the_results": {"notes": ["The zone's boundary is listed only where a wave doubles the cell. The softest mode there has 81% of its kinetic energy on Dy and 13% on Ge, and moves the atoms mostly along c. Dy moves furthest.", "The spectrum has no gap wider than 6 cm⁻¹.", "The forces are those of its calculated antiferromagnetic order at 0 K.", "The remaining notes are on the crystal's structure and ground state.", "In its magnetic order, a distortion strains the crystal by up to 1.1%, which is averaged out in the structure that is given."]}, "run_times": {"this_property": ["Our DFT code, r²SCAN single point, 36 runs (spin-polarised): from 51 s (10 atoms, 720 k-points) to 8.1 min (20 atoms, 360 k-points) on 16 vCPUs, summing to 2.4 h.", "phonopy, phonon spectrum and thermal properties from given force constants (5 atoms): 1 s on 4 vCPUs (AMD EPYC).", "phonopy, phonon density of states from given force constants (5 atoms): 1 s on 4 vCPUs (AMD EPYC).", "phonopy, phonon dispersion from given force constants (5 atoms): 2 s on 4 vCPUs (AMD EPYC).", "Together these used 38 vCPU-hours."]}}